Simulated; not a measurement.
{"formula": "BaPt2ZnGa", "space_group": "I-4m2", "property": "relaxed structure and formation energy", "method": {"name": "r²SCAN", "program": "our DFT code", "known_error": "On alloys and other crystals with few anions or none in our tests, it missed measured formation enthalpies by 0.05 eV per atom and volumes by 1.5% on average. Its competing phases and elements may have used any of our builds. Put on one zero, their energies agreed within 0.13 meV per atom in nine of ten, but about one magnetic run in fifty ended in another state."}, "notes": ["A learned potential took the relaxation's first steps, and DFT finished it. No distortion of lower symmetry was looked for, except any that an order of spins or orbitals brings, so the crystal may be unstable against one.", "The values with spin–orbit coupling rest on a further run, with no atom moved. All the others leave it out. In our tests on six compounds, our DFT code and VASP differed by 0.01 eV per atom on average in the coupling's effect on the formation energy.", "The hull is built from a list of measured and predicted phases of these elements, in the same method. Most of those were relaxed by a learned potential and then loosely by DFT, which in a few left the potential's cell as it was.", "In our tests the cohesive energies of 22 transition metals missed by 0.4 eV per atom on average, and a compound carries its elements' errors in proportion.", "The states at the Fermi level are averaged over about 0.1 eV.", "The formation energy is relative to bcc Ba, fcc Pt, hcp Zn and α-Ga.", "Our list of phases has no other structure of this formula, so none was compared."], "structure": {"cell": {"a": 4.38, "c": 10.999}, "sites": [["Ba", "2a", 0, 0, 0], ["Pt", "4e", 0, 0, 0.372], ["Zn", "2c", 0, 0.5, 0.25], ["Ga", "2d", 0, 0.5, 0.75]], "relaxed_in": "r²SCAN", "before_relaxation": {"source": "a calculated one from the Alexandria database", "space_group": "I-4m2", "cell": {"a": 4.456, "c": 10.949}, "sites": [["Ba", "2a", 0, 0, 0], ["Pt", "4e", 0, 0, 0.3728], ["Zn", "2c", 0, 0.5, 0.25], ["Ga", "2d", 0, 0.5, 0.75]]}}, "values": {"formation_energy_eV_per_atom": -0.782, "energy_above_hull_meV_per_atom": 48, "cohesive_energy_eV_per_atom": 4.32, "band_gap_eV": 0.0, "states_at_fermi_level_per_eV_per_atom": 0.44, "unenhanced_sommerfeld_coefficient_mJ_per_K2_per_mol_of_atoms": 1.04, "density_g_per_cm3": 10.43, "volume_Å3_per_atom": 21.1, "magnetic_order": "none", "formation_energy_with_spin_orbit_eV_per_atom": -0.747, "band_gap_with_spin_orbit_eV": 0.0, "states_at_fermi_level_with_spin_orbit_per_eV_per_atom": 0.45, "dimensions_of_bonding": 3, "is_polar": false, "nearest_neighbours_Å": {"Pt–Ga": 2.57, "Pt–Zn": 2.57, "Ba–Pt": 3.4}, "neighbours": {"Ba": "8 Pt at 3.40 Å, 4 Zn at 3.52 Å and 4 Ga at 3.52 Å", "Pt": "2 Zn at 2.57 Å, 2 Ga at 2.57 Å, 1 Pt at 2.82 Å and 4 Ba at 3.40 Å", "Zn": "4 Pt at 2.57 Å, 4 Ga at 3.10 Å and 4 Ba at 3.52 Å", "Ga": "4 Pt at 2.57 Å, 4 Zn at 3.10 Å and 4 Ba at 3.52 Å"}, "lowest_mixture_of_other_formulas": [{"formula": "BaPt2Ga2", "space_group": "P2_1/c", "share_of_atoms": 0.4, "formation_energy_eV_per_atom": -0.92, "structure_is_from": "the Materials Project"}, {"formula": "BaPt3Zn2", "space_group": "P6/mmm", "share_of_atoms": 0.24, "formation_energy_eV_per_atom": -0.799, "structure_is_from": "Alexandria"}, {"formula": "BaPt2Zn3", "space_group": "Cmcm", "share_of_atoms": 0.24, "formation_energy_eV_per_atom": -0.664, "structure_is_from": "Alexandria"}, {"formula": "BaPtGa", "space_group": "P2_13", "share_of_atoms": 0.12, "formation_energy_eV_per_atom": -0.92, "structure_is_from": "OQMD"}], "energy_above_that_mixture_meV_per_atom": 48}, "notes_on_the_results": {"notes": ["No lower state came from starting with parallel spins."]}, "run_times": {"relaxation_and_ground_state": ["The learned potential PET-MAD, first guess at the structure, which DFT may not use (5 atoms): 15 s on 4 vCPUs (AMD EPYC).", "Our DFT code, r²SCAN single point, 5 runs (5 atoms): from 8 s (288 k-points, light settings) to 14 s (288 k-points, spin-polarised, light settings) on 4 vCPUs (AMD EPYC), summing to 58 s.", "Our DFT code, r²SCAN relaxation (5 atoms, 400 k-points, 4 steps): 18 s on 4 vCPUs (AMD EPYC).", "Our DFT code, r²SCAN single point with band energies (5 atoms, 512 k-points, bands at 184 k-points): 29 s on 4 vCPUs (AMD EPYC).", "Our DFT code, r²SCAN single point with density of states (5 atoms, 243 k-points, 1,944-point k-mesh for the density of states): 19 s on 4 vCPUs (AMD EPYC).", "Our DFT code, r²SCAN+SOC single point with density of states (5 atoms, 243 k-points, 1,944-point k-mesh for the density of states): 24 s on 16 vCPUs (AMD EPYC).", "Together these used 16 vCPU-minutes."]}}